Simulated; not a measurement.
{"formula": "La5Rh2Ge", "space_group": "I4/mcm", "property": "relaxed structure and formation energy", "method": {"name": "r²SCAN", "program": "dft", "known_error": "On alloys and other crystals with few anions or none in our tests, it missed measured formation enthalpies by 0.05 eV per atom and volumes by 1.5% on average. Its competing phases and elements may have used any of our builds. Put on one zero, their energies agreed within 0.13 meV per atom in nine of ten, but about one magnetic run in fifty ended in another state."}, "notes": ["A learned potential took the relaxation's first steps, and DFT finished it. No distortion of lower symmetry was looked for, except any that an order of spins or orbitals brings, so the crystal may be unstable against one.", "The hull is built from a list of measured and predicted phases of these elements, in the same method. Most of those were relaxed by a learned potential and then loosely by DFT, which in a few left the potential's cell as it was.", "In our tests the cohesive energies of 22 transition metals missed by 0.4 eV per atom on average, and a compound carries its elements' errors in proportion.", "The states at the Fermi level are averaged over about 0.1 eV.", "A label such as La1 counts that element's sites, in the structure's order.", "The formation energy is relative to double hcp La, fcc Rh and diamond Ge.", "Our list of phases has no other structure of this formula, so none was compared."], "caution": "Some of these results are doubtful; see the notes after them.", "values": {"formation_energy_eV_per_atom": -0.706, "energy_above_hull_meV_per_atom": 40, "cohesive_energy_eV_per_atom": 5.01, "band_gap_eV": 0.0, "states_at_fermi_level_per_eV_per_atom": 0.95, "unenhanced_sommerfeld_coefficient_mJ_per_K2_per_mol_of_atoms": 2.25, "density_g_per_cm3": 7.38, "volume_Å3_per_atom": 27.36, "magnetic_order": "none", "dimensions_of_bonding": 3, "is_polar": false, "nearest_neighbours_Å": {"La–Rh": 2.96, "La–Ge": 3.36}, "neighbours": {"La1": "4 Rh at 3.12 Å, 2 Ge at 3.39 Å and 8 La at 3.56 Å", "La2": "3 Rh (1 at 2.96 and 2 at 3.08 Å), 2 Ge at 3.36 Å and 7 La at 3.56 to 3.97 Å", "Rh": "8 La (2 at 2.96, 4 at 3.08 and 2 at 3.12 Å) and 1 Rh at 3.12 Å", "Ge": "10 La (8 at 3.36 and 2 at 3.39 Å)"}, "lowest_mixture_of_other_formulas": [{"formula": "La5Rh3", "space_group": "P-1", "share_of_atoms": 0.5, "formation_energy_eV_per_atom": -0.67, "structure_is_from": "Alexandria"}, {"formula": "La5RhGe2", "space_group": "Pnma", "share_of_atoms": 0.5, "formation_energy_eV_per_atom": -0.822, "structure_is_by_analogy": true}], "energy_above_that_mixture_meV_per_atom": 40}, "structure": {"cell": {"a": 8.035, "c": 13.564}, "sites": [["La", "4c", 0, 0, 0], ["La", "16l", 0.1632, 0.6632, 0.1402], ["Rh", "8h", 0.3625, 0.8625, 0], ["Ge", "4a", 0, 0, 0.25]], "relaxed_in": "r²SCAN", "before_relaxation": {"source": "a calculated one from the Alexandria database", "space_group": "I4/mcm", "cell": {"a": 8.028, "c": 13.606}, "sites": [["La", "4c", 0, 0, 0], ["La", "16l", 0.1636, 0.6636, 0.1412], ["Rh", "8h", 0.3638, 0.8638, 0], ["Ge", "4a", 0, 0, 0.25]]}}, "notes_on_the_results": {"notes": ["In a separate calculation of its elastic constants at 0 K, a strain lowered the structure's energy, so it came out mechanically unstable. These values are for it undistorted.", "The relaxed crystal is itself among the listed phases, one from Alexandria.", "No lower state came from starting with parallel or opposed spins."]}, "run_times": {"relaxation_and_ground_state": ["The learned potential PET-MAD, first guess at the structure, which DFT may not use (16 atoms): 10 s on 4 vCPUs (AMD EPYC).", "r²SCAN single point, 11 runs (16 atoms): from 23 s (75 k-points, light settings) to 7.0 min (75 k-points, spin-polarised, light settings) on 4 vCPUs (Intel Xeon), summing to 19 min.", "r²SCAN single point, 6 runs (16 atoms, 75 k-points, spin-polarised, light settings): 27 to 73 s each on 16 vCPUs, summing to 5.6 min.", "r²SCAN relaxation (16 atoms, 5×5×5 k-mesh, 5 steps): 20 s on 16 vCPUs (Intel Xeon).", "r²SCAN single point with band energies (16 atoms, 5×5×5 k-mesh, bands at 59 k-points): 18 s on 16 vCPUs (AMD EPYC).", "Together these used 2.9 vCPU-hours."]}}